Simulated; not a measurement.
{"formula": "Cu2CdSiTe2S2", "space_group": "Fmm2", "property": "self-trapping of a carrier as a small polaron", "of": {"carrier": "hole"}, "method": {"name": "r²SCAN supercell at one k-point, searched from several distortions in PBEsol, with the carrier's self-interaction avoided by taking its energy from an orbital of the distorted, neutral cell and its forces from a run with a twentieth of it", "program": "VASP 6.6.1, with our DFT code for the permittivities", "known_error": "In 34 cases in oxides and halides, of which only three were free holes, it agreed with measurement on whether a carrier traps itself."}, "notes": ["A starting distortion around a single atom was calculated for Cu, Te and S, and for no other element.", "Only a few of the crystal's bonds and sites were distorted, so a trap elsewhere isn't ruled out.", "The values leave out spin–orbit coupling.", "The remaining notes are on the crystal's structure and ground state.", "r²SCAN puts Cu's and Ag's filled d levels too high, so such a compound's gap is typically 0.6 to 1.1 eV too narrow, and can close."], "values": {"trapping_energy_eV": 0.0}, "structure": {"cell": {"a": 8.194, "b": 8.265, "c": 11.006}, "sites": [["Cu", "8b", 0.25, 0.25, 0], ["Cd", "4a", 0, 0, 0.2079], ["Si", "4a", 0, 0, 0.7114], ["Te", "8c", 0, 0.231, 0.859], ["S", "8d", 0.2143, 0, 0.5947]], "relaxed_in": "r²SCAN", "starting_structure": "a calculated one from the Open Quantum Materials Database"}, "ground_state": {"method": "r²SCAN", "program": "our DFT code", "energy_above_hull_meV_per_atom": 77, "magnetic_order": "none"}, "notes_on_the_results": {"notes": ["The supercell has 48 atoms, and its images lie 10.7 Å apart. In that cell, at one mean-value k-point, away from Γ, VASP relaxed six starting distortions with PBEsol, in which none bound the hole, and then the likeliest of them with r²SCAN. In r²SCAN, at that k-point, the undistorted cell's highest filled orbital is 53% on Cu and 46% on Te, counting only what lies within spheres about the atoms.", "No self-trapped hole was found. From the likeliest starting structure it spread too far to count as localised in both functionals, even when the forces that it exerts on the atoms were artificially increased. So the trapping energy is given as 0. A large polaron, wider than the cell, isn't ruled out."]}, "run_times": {"this_property": ["Our DFT code, r²SCAN single point (8 atoms, 4×4×4 k-mesh): 12 s on 4 vCPUs (AMD EPYC).", "Our DFT code, r²SCAN DFPT Γ-point phonons, permittivity and Born charges with their ground state (8 atoms, 200 k-points, further k-points of its own for the field's response): 84 s on 16 vCPUs (AMD EPYC)."]}}